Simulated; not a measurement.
{"formula": "Ge", "crystal": "Ge", "space_group": "Fd-3m", "property": "how much a point defect lowers the lattice thermal conductivity", "of": {"defect": "Er on Ge's site", "site": "8a (0.125, 0.125, 0.125)", "charge": 1, "unpaired_electrons": 0, "guest's_distance_from_that_site_in_r²SCAN_Å": 0.82, "masses_amu": {"Er": 167.3, "Ge": 72.6}, "1e20_per_cm3_as_percent_of_the_atoms": 0.23}, "series": ["Defects on Ge's site in Ge, at a charge of +1, as scatterers of heat", "Er on Ge's site in Ge, at each charge, as a scatterer of heat", "Er on Ge's site in different crystals, at a charge of +1, as a scatterer of heat"], "method": {"programs": "VASP 6.6.1 for the forces, phono3py 4.13 for three-phonon scattering and the Boltzmann equation, FourPhonon 1.3 for four-phonon scattering, and our own scripts for the sum over the three lowest branches, isotope scattering (by Tamura's formula), relaxations, force constants and T-matrix", "steps": ["The defect's spin and starting structure were taken from a separate search of ours in VASP, among several structures. By that search's energies in r²SCAN, set against HSE06's band edges, this is its stable charge for Fermi levels from 0 to 0.06 eV above the valence-band top, in a gap of 0.76 eV.", "It was relaxed in r²SCAN in supercells of 64 and 216 sites, and from r²SCAN's structure in HSE06 and in PBEsol in 64, each at that method's own lattice constants, in a uniform background charge. Since one k-point can distort a defect in the small supercell, r²SCAN relaxed it there with 4 symmetric ones, and the force that one alone then leaves was taken out of the other two methods' relaxations. Its distances and stretching constants are given for the large supercell in r²SCAN, and for the small one in the other two.", "In each of those, force constants were calculated for the guest and its first neighbours, and for any far-moved or spin-bearing atoms and their neighbours, by moves of ±0.02 Å, with symmetry used for equivalent atoms. HSE06 and PBEsol take the change from the small supercell to the large one from r²SCAN. Further out, to about 11 Å, the change in the force constants comes from the defect's strain and the pure crystal's third-order constants.", "Each phonon's rate of scattering is the T-matrix's, which holds to all orders for one defect in an endless crystal (after Mingo and others, 2010). It's averaged over the defect's orientations, multiplied by the concentration, and added to the phonon's other rates. A rate that is given for a frequency is a weighted mean over the phonons within about 12% of it, each scaled to it as the fourth power (or within about 20% and as the square, for the pure crystal's). So near a sharp resonance it can be far from the rate at that very frequency. Mass and bonds interfere, so their separate parts don't add up to the whole. A resonance here is a frequency at which one scattering channel's phase shift rises through an odd multiple of π/2, where that channel scatters as strongly as it can. It may be sharp or very broad, and is counted only if the shift goes on by at least 0.1π before it falls back. The shifts are found with the crystal's spectrum smoothed over about 0.2% of its highest frequency, so a resonance that needs a sharper feature of that spectrum, such as a flat band's edge, isn't counted. In 200 tests on coarser grids of frequencies and wavevectors, 96% gave the same result within 3%. In the others the lowest resonance moved by up to 60%, or was found on only one grid.", "The pure crystal was relaxed in each method, at 0 K and with no thermal expansion. HSE06's was relaxed in r²SCAN with the hybrid's change in the forces and stress added, as found in a supercell of 64 atoms.", "Its harmonic force constants come from moving each atom by ±0.02 Å, in r²SCAN in a supercell of 216 atoms. HSE06's and PBEsol's are those, plus the method's own difference from r²SCAN in 64 atoms. Each supercell has one k-point, away from Γ, and a cutoff of 420 eV. The host's Ge has its d shell in the PAW core.", "Its third- and fourth-order constants were fitted to the forces in small, randomly shaken supercells, in r²SCAN and in PBEsol. HSE06 has no fit of its own. It takes r²SCAN's, with the third order multiplied by 1.01, the ratio of the two methods' cubic forces in one shaken supercell.", "The conductivity is the lattice's alone, with three-phonon, four-phonon and natural isotope scattering, and is a mean over directions unless one is named. Relaxation times were summed over a mesh of 29,791 wavevectors, except in the three lowest branches, which our own script summed over 6,000 distinct ones that crowd towards Γ. There the three- and four-phonon rates are interpolated, with the three-phonon ones near Γ calculated on meshes two and four times as fine. For longer waves than were calculated, both are taken to fall as the square of the frequency. What the full solution of the Boltzmann equation adds to the relaxation times' result was taken from a mesh of 9,261 wavevectors, and the tunnelling between branches was added."], "known_error": "This method missed our pass mark against measurements at 300 K. For 11 impurities that give few free carriers, r²SCAN's added thermal resistivity is typically off by a factor of 1.6, either way, where the mark was 1.5. The worst three are off by 2.5 to 3, and the conductivity itself typically by 22%. Of 21 pairs of their samples that differ clearly, 15 are in the right order. A twelfth impurity gave no result. It's much worse for dopants that give free carriers. For five in Si, 3C-SiC and GaN, the measured added resistivity is typically four times r²SCAN's, and can be far more, probably because the carriers' own scattering is left out. So these values aren't those of a crystal with that many free carriers. The change in the force constants is cut off beyond the nearest atoms, in every method alike. Against r²SCAN's own forces for a frozen sound wave, on ten dopants, that put the bonds' part of the scattering off by about 10% in the middle of the acoustic band, and by a typical factor of 1.5 (2.7 at worst) at the lowest frequencies tested, either way. Against published calculations of 12 defects, r²SCAN's added resistivity is within 40% for nine. For three shallow dopants it's about two to four times smaller than theirs, which we haven't explained."}, "results": {"r²SCAN": {"mean_conductivity_at_300_K_without_free_carriers_W_per_m_K": {"pure": 57.9, "1e17 per cm³": 57.5, "1e18 per cm³": 55.0, "1e19 per cm³": 43.5, "1e20 per cm³": 21.6, "1e21 per cm³": 6.57}, "defects_per_cm3_that_lower_it_by": {"a tenth": 2.4e+18, "half": 4.7e+19}, "with_1e20_defects_per_cm3": {"fall_at_300_K_percent": 63, "added_thermal_resistivity_at_300_K_m_K_per_kW": 29, "conductivity_at_300_K_with_part_of_the_scattering_W_per_m_K": {"the change of mass alone": 41.4, "the change of the bonds alone": 24.4}, "other_conductivities_W_per_m_K": {"at 200 K": {"pure": 90.7, "with_defects": 27.7}, "at 400 K": {"pure": 42.4, "with_defects": 18.0}, "at 600 K": {"pure": 27.0, "with_defects": 13.7}, "with boundaries that limit free paths to 20 nm, at 300 K": {"pure": 8.64, "with_defects": 5.62}, "with boundaries that limit free paths to 100 nm, at 300 K": {"pure": 19.9, "with_defects": 9.26}, "with boundaries that limit free paths to 1000 nm, at 300 K": {"pure": 37.5, "with_defects": 13.1}}, "below_which_half_of_the_heat_is_carried_by_relaxation_times_at_300_K": {"frequency_THz": {"pure": 1.7}, "free_path_nm": {"pure": 270}}, "mean_scattering_rates_of_phonons_at_300_K_per_ns": {"0.5 THz": {"by_the_defects": 0.24, "by_their_mass_alone": 0.02, "by_their_bonds_alone": 0.2, "in_the_pure_crystal": 0.72}, "1 THz": {"by_the_defects": 66, "by_their_mass_alone": 0.43, "by_their_bonds_alone": 5.0, "in_the_pure_crystal": 3.2}, "1.5 THz": {"by_the_defects": 86, "by_their_mass_alone": 5.1, "by_their_bonds_alone": 92, "in_the_pure_crystal": 8.7}, "2 THz": {"by_the_defects": 120, "by_their_mass_alone": 44, "by_their_bonds_alone": 120, "in_the_pure_crystal": 21}, "3 THz": {"by_the_defects": 94, "by_their_mass_alone": 19, "by_their_bonds_alone": 90, "in_the_pure_crystal": 58}, "4 THz": {"by_the_defects": 40, "by_their_mass_alone": 7.2, "by_their_bonds_alone": 23, "in_the_pure_crystal": 55}}}, "lowest_resonance": {"frequency_THz": 1.1}, "the_guest's_neighbours": [{"to": "2 Ge", "distance_Å": 2.69, "stretching_constant_eV_per_Å2": 6.5}, {"to": "2 Ge", "distance_Å": 2.83, "stretching_constant_eV_per_Å2": 5.2}], "Ge's_neighbours_in_the_pure_crystal": [{"to": "4 Ge", "distance_Å": 2.46, "stretching_constant_eV_per_Å2": 6.8}], "principal_stiffnesses_against_moving_that_atom_alone_eV_per_Å2": {"Er": [4.3, 6.6, 14.2], "Ge in the pure crystal": [11.7, 11.7, 11.7]}}, "HSE06": {"no_result": "In r²SCAN, its distortion in the large supercell is much like that in the small one, but turned or mirrored. So the force constants that HSE06 takes from r²SCAN don't fit its own, and no values are given."}, "PBEsol": {"no_result": "Relaxed in PBEsol with one k-point, it left r²SCAN's structure, so it was relaxed again with 4 symmetric ones. Relaxed in PBEsol, in the small supercell with 4 symmetric k-points, its highest filled level lies only 0.05 eV below the lowest empty one of that spin. Its vibrations would then mix those levels, which force constants don't describe."}}, "agreement": "Fewer than two methods gave a result, so there's nothing to compare.", "structure": {"host": {"cell_in_Å": {"r²SCAN": {"a": 5.68}, "HSE06": {"a": 5.675}, "PBEsol": {"a": 5.701}}, "sites_in_r²SCAN": [["Ge", "8a", 0.125, 0.125, 0.125]], "origin_choice": 2, "starting_structure": "a measured one from the Crystallography Open Database"}, "the_guest's_place_in_r²SCAN_as_fractions_of_the_cell": [0.269, 0.123, 0.124], "nearby_atoms_in_r²SCAN_in_Å_from_the_guest_with_x_along_a_and_y_in_the_plane_of_a_and_b": [["Er", 0.0, 0.0, 0.0], ["Ge", 0.77, -1.81, 1.83], ["Ge", 0.77, 1.83, -1.81], ["Ge", -2.11, 1.33, 1.33], ["Ge", -2.12, -1.32, -1.32], ["Ge", 2.03, 0.02, -2.89], ["Ge", 2.03, -2.89, 0.02], ["Ge", 2.02, 2.91, 0.0], ["Ge", 2.02, 0.0, 2.91], ["Ge", 3.42, -1.39, -1.39], ["Ge", 3.42, 1.41, 1.41], ["Ge", -0.88, -2.83, -2.83], ["Ge", -0.87, 2.84, 2.84], ["Ge", -0.95, 3.0, -2.98], ["Ge", -0.95, -2.98, 3.0]]}, "notes": {"on all the methods": ["These values are for this defect alone, spread at random, with no clusters or precipitates. The higher concentrations may be far more than the crystal can dissolve.", "A charged defect comes with free carriers or with other defects that balance its charge, and their own scattering is left out, as is any heat that carriers conduct. For a shallow dopant, the free carriers can scatter more than the dopant does.", "The 4f electrons of Er are held in the core, as many as Er³⁺ has.", "In r²SCAN the guest has moved 0.8 Å off the site of the Ge that it replaces, so it isn't a plain substitution.", "Spin–orbit coupling is left out.", "In r²SCAN, the added resistivity at 1e20 per cm³ changes by 2.6% without the finest mesh of wavevectors, by relaxation times.", "The pure crystal's band gap closes, or nearly so, at Γ in PBEsol. The supercells' k-points avoid Γ, and have a gap.", "The pure crystal's own force constants and scattering rates were calculated once beforehand, in 178 core-hours, which the runs below leave out.", "VASP prints its BRMIX warning once in a charged cell's first, rough run, since that starts from neutral atoms' density. That one is harmless."], "on r²SCAN": ["Its highest filled level lies only 0.37 eV below the lowest empty one of that spin. The force constants are sensitive to that gap, and phonons may also scatter by exciting the electrons, which is left out.", "In the large supercell it relaxed to roughly a turned or mirrored copy of its structure in the small one, with an atom 1.17 Å away from its place there. So only the large supercell's force constants are used."]}, "run_times": ["r²SCAN relaxation in VASP, 7 runs (64 to 216 atoms): 517 to 1,680 s each on 32 vCPUs (AMD EPYC, Intel Xeon).", "r²SCAN relaxation in VASP (64 atoms): 67 s on 16 vCPUs (Intel Xeon).", "r²SCAN force constants in VASP, 2 runs (64 atoms): 2,113 to 2,682 s each on 16 vCPUs (AMD EPYC).", "the change in the force constants, and the supercell's stability, 6 runs: 1 to 2 s each on 4 vCPUs (AMD EPYC, Intel Xeon).", "r²SCAN force constants in VASP, 7 runs (216 atoms): 965 to 3,631 s each on 32 vCPUs (AMD EPYC, Intel Xeon).", "the T-matrix, and the Boltzmann equation in phono3py: 392 s on 16 vCPUs (AMD EPYC).", "the scattering's phase shifts, for any resonances: 92 s on 16 vCPUs (AMD EPYC).", "HSE06 relaxation in VASP, 4 runs (64 atoms): 221 to 2,772 s each on 16 vCPUs (AMD EPYC, Intel Xeon).", "HSE06 force constants in VASP, 4 runs (64 atoms): 1,022 to 21,812 s each on 16 vCPUs (AMD EPYC).", "PBEsol relaxation in VASP, 3 runs (64 atoms): 80 to 382 s each on 16 vCPUs (AMD EPYC, Intel Xeon).", "PBEsol force constants in VASP (64 atoms): 935 s on 16 vCPUs (AMD EPYC).", "PBEsol relaxation in VASP, 2 runs (64 atoms): 154 to 381 s each on 32 vCPUs (AMD EPYC, Intel Xeon)."]}